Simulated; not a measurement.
{"film": "amorphous InGaZnO₄ (cooled at 3 K/ps)", "defect": "one added H", "method": "Plane-wave PAW DFT in VASP 6.6.1, with the potentials In_d, Ga_d_GW, Zn, O and H, at 450 eV, in a periodic amorphous cell of about 72 metal atoms, made self-consistent at the one k-point (¼, ¼, ¼). Each run begins with a rough one in PBEsol, which in a charged cell gives a BRMIX warning, as it starts from neutral atoms. Every run is a single point at a structure that r²SCAN relaxed in our DFT code, in a cell that a learned potential had quenched. A defect's structure is a minimum from a search about one site. It needn't be the lowest there, nor its charge the stable one. The cell has one defect for about 100 O, and a uniform background cancels any charge. Its O are matched to the perfect film's by the least movement, which also names any vacant site, and a distance from the defect is from the nearest of that site and its H. r²SCAN and LAK are meta-GGAs, and HSE06 is a screened hybrid. A shift is a core electron's binding energy, as XPS sees it, less its element's mean in the perfect cell. An initial-state shift has no hole, and is that of the depth of r²SCAN's 1s level, for the metals too. A shift with the hole comes from the cost in total energy of taking an electron from one atom's O 1s, In 3d, Ga 2p or Zn 2p shell and out of the cell, while the valence electrons relax, without spin, and the atoms and the other core electrons are held. That cost less the 1s level's depth is set against its mean over eight O, or two atoms of that metal, drawn at random from the perfect cell, and the difference is added to the initial-state shift. A defect's cell is aligned with the perfect one on the levels of the half of the atoms that lie furthest from the defect. The atoms described are any hydroxyl's O, the nearest metal to any H on metal and, where electrons are trapped, the nearby metal or pair of metals whose spheres gain most s electrons in r²SCAN. Beside an H, those must also match the metals that hold the electrons in our DFT code. If that leaves no O or no metal, the most changed one is added, which is that within 4 Å whose 1s level the defect moves most, up or down. In, Ga and Zn count as bonded to O within 2.65, 2.35 and 2.5 Å, and to H within 2.45, 2.2 and 2.25, and H to O within 1.3.", "film's_making": "The film is modelled by 8 cubic, periodic and stoichiometric cells of 168 atoms, with no surface and no hydrogen of their own. A learned potential cooled each from a melt, at 3 K/ps from 1,900 to 700 K, at no pressure. r²SCAN relaxed the cells to zero pressure, though a cube keeps a shear stress of about 1 GPa, and aged them: it put a vacancy (neutral, and +2) or a proton at each O, or a hydride beside each metal atom, relaxed, undid that and relaxed again, and kept any form that was over 0.04 eV lower with no O–O or metal–metal bond. A wider search can still find lower ones. A sputtered or ALD film isn't made so, and its structure may differ.", "known_errors": "An initial-state shift can have the wrong sign beside a defect: in our first 450 or so defects, r²SCAN's hole added 0.4 to 1.0 eV at a hydroxyl, and took 0.3 to 1.0 eV from a metal with trapped electrons, 0.2 ± 0.1 from a hydride's metal and 0.1 ± 0.2 from an O beside a vacancy. Beside a charged defect that was alone, with no free carriers, the shifts would be roughly 0.2 eV higher for each positive charge and lower for each negative one, which can be 100% of them, and that isn't added. The few drawn atoms leave the zero of the shifts with a hole unsure by about 0.04 eV, or 8% of a shift of 0.5 eV. In five defects' cells, a cutoff of 600 eV or four k-points moved r²SCAN's shifts by at most 0.01 eV, or 2% of their mean size. Between gases, such shifts were within about 5% of those of PySCF with all electrons, though each metal had only two or three gases. No larger cell was tried, and no second code has repeated a film.", "lab_check": "Against hydroxyls' measured O 1s shifts in eight crystalline hydroxides and oxyhydroxides, r²SCAN's were 14% (0.16 eV) off on average, mostly too small, which passes our bar of 25%. LAK's and HSE06's were 12% off. In amorphous InGaZnO₄, ZnGa₂O₄ and ZnAl₂O₄, seven separations of O 1s from a metal's line, less the same in that metal's own oxide, were 92% (0.23 eV) off in r²SCAN, which misses that bar, though the sources themselves scatter by 0.1 to 0.3 eV. The shifts of metal–metal bonds in GaSe and InSe had the right sign and were 33% too small, but are too few for a test. No shift at a vacancy or a hydride was checked.", "series": "XPS shifts: added H atoms in amorphous InGaZnO₄ (cooled at 3 K/ps)", "cell": {"name": "cell 7, site 114", "atoms_with_no_defect": "In24 Ga24 Zn24 O96", "side_Å": 12.9, "film's_density_g/cm³": 5.88}, "charge": "−1", "hydrogen_is": "H on metal", "atoms_within_4_Å_of_the_defect_or_described_below,_by_their_numbers_in_this_cell,_xyz_in_Å": "H 168: 0.00 0.00 0.00; Zn 51: 1.10 0.62 -1.12; Zn 57: -1.37 1.26 0.23; In 15: -0.71 -1.89 0.80; O 127: -0.06 1.76 1.66; O 125: 0.28 -0.44 -2.53; O 148: -2.43 -0.40 0.82; O 85: 1.08 -2.41 -0.06; Ga 26: 0.98 0.42 2.43; O 116: -1.40 1.88 -1.61; O 159: 2.43 -0.33 1.55; O 140: -0.04 -1.11 2.71; Ga 31: -1.28 0.45 -2.82; O 75: -1.67 -2.57 -0.95; Zn 64: 0.86 -2.27 -2.13; O 114: 1.69 2.52 -1.11; O 136: 3.08 0.27 -0.96; Ga 46: 2.59 -2.12 0.90; In 19: 1.13 3.42 0.80; In 8: -3.38 -1.40 -0.84; O 137: -2.74 2.38 1.29; Ga 43: 3.77 0.72 0.76; O 162: -3.02 -0.20 -2.56", "about_this_form": ["This form came from a search for H on metal, which usually isn't the lowest at this charge: in r²SCAN a hydroxyl beside a metal–metal bond is often lower.", "The film doesn't go back once this defect is undone, so its changes include a lasting rearrangement."], "atoms": [{"line": "O 1s of atom 127", "is": "the most changed O within 4 Å", "neighbours_(and_how_many_O_each_metal_has)": "Ga at 1.87 Å (4 O), Zn at 2.00 Å (4 O), Zn at 2.13 Å (4 O), In at 2.22 Å (6 O)", "from_the_defect_Å": 2.42, "in_the_perfect_film": "Ga at 1.88 Å (4 O), Zn at 1.97 Å (4 O), Zn at 2.08 Å (4 O), In at 2.27 Å (6 O)", "moved_from_there_Å": 1.02, "initial-state_shift_in_r²SCAN_eV": 0.07, "of_which_the_change_from_the_perfect_film_eV": -0.37, "shift_with_the_hole_eV": {"r²SCAN": -0.03, "LAK": -0.05, "HSE06": -0.05}}, {"line": "Zn 2p of atom 51", "is": "the nearest metal to an H on metal", "neighbours": "O at 1.94, 1.99 and 2.01 Å; H at 1.69 Å; nearest metal Zn at 2.88 Å", "from_the_defect_Å": 1.69, "in_the_perfect_film": "O at 1.90, 1.98, 2.00 and 2.08 Å; nearest metal Zn at 2.95 Å", "moved_from_there_Å": 0.21, "initial-state_shift_in_r²SCAN_eV": 0.47, "of_which_the_change_from_the_perfect_film_eV": 0.45, "shift_with_the_hole_eV": {"r²SCAN": 0.14, "LAK": 0.12, "HSE06": 0.11}}], "other_atoms_within_4_Å": {"columns": "the atom (and its neighbours), its distance from the defect in Å, its initial-state shift in r²SCAN, and the change in that from the perfect film, in eV", "rows": ["Zn 57 (4 O and 1 H, was 4 O) 1.87 0.14 -0.04", "In 15 (5 O and 1 H, was 5 O) 2.18 0.06 -0.21", "O 125 (GaZn2) 2.58 -0.42 -0.13", "O 148 (In3Zn) 2.60 0.39 -0.16", "O 85 (InGaZn) 2.64 -0.53 -0.12", "Ga 26 (4 O) 2.66 0.21 -0.01", "O 116 (InGaZn) 2.84 -0.13 0.01", "O 159 (Ga3) 2.90 -0.01 0.16", "O 140 (InGa2) 2.93 0.43 -0.15", "Ga 31 (4 O) 3.13 -0.33 0.11", "O 75 (In3) 3.21 -0.41 0.02", "Zn 64 (4 O) 3.23 -0.54 0.09", "O 114 (In3Zn) 3.23 -0.17 0.21", "O 136 (InGa2Zn) 3.24 0.15 0.10", "Ga 46 (4 O) 3.47 -0.09 0.16", "In 19 (6 O) 3.69 -0.49 0.00", "In 8 (6 O) 3.75 -0.11 0.28", "O 137 (InGaZn2) 3.85 0.39 -0.15", "Ga 43 (5 O) 3.91 0.13 0.15", "O 162 (InGaZn2, was InGaZn) 3.96 -0.01 0.28"]}, "initial-state_shifts_in_r²SCAN_of_the_cell's_96_O": {"mean_change_from_the_perfect_film_of_the_12_within_4_Å_eV": -0.02, "greatest_eV": {"here": 0.87, "at_the_same_sites_in_the_perfect_film": 0.86}, "number_over_+0.8_eV": {"here": 2, "at_the_same_sites_in_the_perfect_film": 2}}, "rough_addition_to_the_shifts_beside_the_defect_if_it_were_alone,_with_no_background_or_free_carriers,_as_a_point_charge_in_the_film's_calculated_static_permittivity_eV": -0.2, "mean_seconds_for_one_hole_on_16_vCPUs,_with_the_last_two_starting_from_r²SCAN's_orbitals": {"the start in PBEsol": 324, "r²SCAN": 534, "LAK": 572, "HSE06": 3524}, "run_times": ["r²SCAN ground state, with core levels and field gradients, in VASP, 2 runs (168 to 169 atoms): 549 to 1,044 s each on 16 vCPUs (Intel Xeon).", "single points with a core hole in r²SCAN, then LAK, then HSE06, in VASP, 2 runs (169 atoms): 4,635 to 5,278 s each on 16 vCPUs (AMD EPYC).", "LAK ground state, with core levels and field gradients, in VASP (169 atoms): 752 s on 16 vCPUs (AMD EPYC).", "HSE06 ground state, with core levels and field gradients, in VASP (169 atoms): 4,014 s on 16 vCPUs (Intel Xeon)."]}